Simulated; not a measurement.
{"formula": "Ni15Al4Sn", "space_group": "P4/mmm", "property": "orbital make-up of the electronic states", "method": {"name": "r²SCAN, with Löwdin's projections of the states", "program": "our DFT code", "known_error": "In our tests on 61 crystals, our DFT code and VASP agreed within 0.05 eV on a centre and 1 point on a share nine times in ten, but another choice of orbitals often changes a share by 10 to 60% of itself, and typically moves a centre by 0.1 eV, or by 0.3 for an early metal's d and 0.7 for a metal's p."}, "notes": ["Our DFT code projects the states on free atoms' orbitals, made orthogonal by Löwdin's method, and our own script averages over energy, so counts and shares are approximate.", "A shell's centre is the mean energy of the middle 80% of its filled states, over all its element's atoms, and its marks are the means around their 10% and 90% points. Its count includes its share of the bonds, so a formally empty shell has one too.", "Energies are from the Fermi level, and states are counted down to −12 eV, or −17 for Al 3p, Sn 5s and Sn 5p. A shell may have gaps between its marks, so its centre is a mean and needn't be a level. Weight in a distant band can pull a mark far out, and the centre too.", "Densities of states are of both spins, and are converged to about 5%, except beside narrow peaks and in dips. Those at the Fermi level are averaged over about 0.1 eV, so beside a steep edge they take in its tail.", "The rest of the states lies in shells that aren't named, such as most elements' outer s, or in no orbital, as between the atoms. Most metals' empty p shells aren't projected on, so their neighbours' counts and shares take in part of that weight.", "These states are calculated without spin–orbit coupling, which would split Sn 5p."], "caution": "The crystal's structure or ground state is in some doubt; see the notes after the results.", "structure": {"cell": {"a": 3.569, "c": 17.721}, "sites": [["Ni", "1a", 0, 0, 0], ["Ni", "2e", 0, 0.5, 0.5], ["Ni", "2g", 0, 0, 0.2056], ["Ni", "2g", 0, 0, 0.402], ["Ni", "4i", 0, 0.5, 0.1085], ["Ni", "4i", 0, 0.5, 0.304], ["Al", "2h", 0.5, 0.5, 0.2062], ["Al", "2h", 0.5, 0.5, 0.4021], ["Sn", "1c", 0.5, 0.5, 0]], "relaxed_in": "r²SCAN", "starting_structure": "a calculated one from the Materials Project"}, "values": {"filled_shells": {"Ni 3d": {"electrons_per_atom": 8.9, "centre_eV": -2.02, "lower_mark_eV": -3.8, "upper_mark_eV": -0.7}, "Al 3p": {"electrons_per_atom": 2.4, "centre_eV": -4.34, "lower_mark_eV": -7.4, "upper_mark_eV": -1.8}, "Sn 5s": {"electrons_per_atom": 1.5, "centre_eV": -8.58, "lower_mark_eV": -11.0, "upper_mark_eV": -2.6}, "Sn 5p": {"electrons_per_atom": 2.9, "centre_eV": -4.72, "lower_mark_eV": -7.5, "upper_mark_eV": -2.1}}, "states_at_the_fermi_level_per_eV_per_atom": 0.55, "mean_states_per_eV_per_atom_in_ranges_from_the_fermi_level": {"−1.5 to 0 eV": 1.9, "−0.3 to 0 eV": 0.53, "0 to 0.3 eV": 0.63, "0 to 1.5 eV": 0.43}, "shares_at_the_fermi_level_percent": {"Ni 3d": 83, "Al 3p": 5, "Sn 5p": 1, "Sn 5s": 1, "the rest": 11}, "states_at_the_fermi_level_per_eV_per_atom_of_its_element": {"Ni 3d": 0.61, "Al 3p": 0.13, "Sn 5s": 0.064, "Sn 5p": 0.16}}, "ground_state": {"method": "r²SCAN", "program": "our DFT code", "energy_above_hull_meV_per_atom": 8, "magnetic_order": "ferromagnetic", "kind_of_order_is_decided_in_this_method": false}, "notes_on_the_results": {"notes": ["Within 1.5 eV of the Fermi level the density of states, per eV and atom and averaged over about 0.1 eV, is highest (3.16) at −1.30 eV. It stays above half of that from −2.08 to −0.58 eV, which reaches beyond those 1.5 eV. Within 1.5 eV of the Fermi level it is lowest (0.31) at +0.55 eV.", "The remaining notes are on the crystal's structure and ground state.", "The magnetic order is undecided, since the lowest states are too close to rank with confidence. DFT often gives a metal weak moments that the real one lacks, so this one's may not be real."]}, "run_times": {"this_property": ["Our DFT code, r²SCAN single point with density of states (20 atoms, 300 k-points, 1,296-point k-mesh for the density of states, spin-polarised): 1.8 min on 16 vCPUs (AMD EPYC)."]}}